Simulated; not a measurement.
{"formula": "Zn2GeSiN4", "space_group": "I-4", "property": "band gap under pressure", "method": {"name": "r²SCAN, from cells of slightly less and more volume with the shape and atoms relaxed, at 0 K", "program": "dft", "known_error": "In our tests of r²SCAN on nine mostly stiff crystals without moments, the gap's dE/d ln V was on average 1.0 eV from the measured one and its dE/dP 7 meV per GPa, though a soft crystal's error per GPa can be many times that."}, "notes": ["The remaining notes are on the crystal's structure and ground state.", "The gap in r²SCAN is typically 20 to 30% too narrow, by our tests."], "structure": {"cell": {"a": 4.496, "c": 8.515}, "sites": [["Zn", "2a", 0, 0, 0], ["Zn", "2c", 0, 0.5, 0.25], ["Ge", "2b", 0, 0, 0.5], ["Si", "2d", 0, 0.5, 0.75], ["N", "8g", 0.2059, 0.2607, 0.6299]], "relaxed_in": "r²SCAN", "starting_structure": "a calculated one from the Open Quantum Materials Database"}, "values": {"gap_slope_with_pressure_meV_per_GPa": 35.5, "gap_slope_with_log_volume_eV": -7.18, "least_direct_gap_slope_with_log_volume_eV": -6.54, "hydrostatic_bulk_modulus_GPa": 202}, "ground_state": {"method": "r²SCAN", "program": "dft", "energy_above_hull_meV_per_atom": 9, "band_gap_eV": 3.01, "magnetic_order": "none"}, "notes_on_the_results": {"notes": ["With 2% less and more volume (steps of 0.02 in ln V), and the shape and atoms relaxed, the pressure changes by +4.22 and −3.87 GPa, which is a bulk modulus of 202 GPa. Each 1% of volume changes a by 0.34% and c by 0.32%.", "The r²SCAN gap changes by +142 meV when squeezed and by −145 meV when stretched, so dE/d ln V is −7.18 eV and dE/dP is 35.5 meV per GPa.", "The least direct gap changes by +131 meV when squeezed and by −130 meV when stretched, so its dE/d ln V is −6.54 eV and its dE/dP is 32.3 meV per GPa."]}, "run_times": {"this_property": ["r²SCAN relaxation in a fixed cell, 5 runs (8 atoms, 432 k-points): from 4 s (1 step) to 12 s (3 steps) on 16 vCPUs, summing to 38 s.", "r²SCAN single point with band energies, 3 runs (8 atoms, 5×5×5 k-mesh, bands at 50 k-points): 4 s each on 4 vCPUs (AMD EPYC), summing to 12 s.", "Together these used 11 vCPU-minutes."]}}